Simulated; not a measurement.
{"series": "Ions by the loss of Cl from HfClₙ(NMe2), in the gas", "what_changes": "the number of Cl ligands, n", "about": "These values are gathered from the members' own records, and the series may have further members that aren't given here. A pair of members is compared in the methods that have both. The methods disagree on it if two put it in opposite orders, each by more than any stated margin, and it's otherwise too close to tell if one is within that margin. Signs are counted likewise. A percentage is null where the mean size is within the margin. Agreement between methods doesn't show that they're right.", "quantities": [{"quantity": "the threshold at 0 K of dissociative attachment, with the electron on what is lost, in eV", "methods_and_checks": ["A threshold is the least energy that an electron has to bring for the parts at rest, with no barrier or resonance calculated, and a negative one means that the step gives out energy. Single points in PySCF, in a triple-zeta basis with diffuse functions (quadruple zeta for CCSD(T)), on ωB97X-D3(BJ) structures, with a shared spin–orbit shift and, unless the value is vertical, zero-point energy. A member may never have been made. Each ion has the lowest form that any start reached. Other isomers weren't searched for, and may lie lower. Thresholds of attachment aren't checked against measurements."], "members": [{"member": "e⁻ + HfCl(NMe2) → Hf(NMe2) + Cl⁻", "ωB97M-V": 1.65, "PBE0-D3(BJ)": 1.65, "r²SCAN-D4": 1.77, "B2GP-PLYP-D3(BJ)": 1.78, "CCSD(T)": 1.75}, {"member": "e⁻ + HfCl2(NMe2) → HfCl(NMe2) + Cl⁻", "ωB97M-V": 1.58, "PBE0-D3(BJ)": 1.83, "r²SCAN-D4": 1.92, "B2GP-PLYP-D3(BJ)": 1.71, "CCSD(T)": 1.56}, {"member": "e⁻ + HfCl3(NMe2) → HfCl2(NMe2) + Cl⁻", "ωB97M-V": 1.73, "PBE0-D3(BJ)": 1.72, "r²SCAN-D4": 1.72, "B2GP-PLYP-D3(BJ)": 1.82, "CCSD(T)": 1.75}], "agreement": {"margin": 0.05, "all methods": {"on_each_member's_sign": {"agree": 3, "disagree": 0}, "on_each_pair's_order": {"agree": 0, "disagree": 2, "too_close_to_tell": 1}}, "PBE0-D3(BJ) against ωB97M-V": {"on_each_member's_sign": {"agree": 3, "disagree": 0}, "on_each_pair's_order": {"agree": 1, "disagree": 2}, "mean_difference": 0.08, "mean_absolute_difference_as_percent_of_the_mean_size": 5.2, "mean_absolute_difference_in_changes_between_members_as_percent_of_their_mean_size": 173.3}, "r²SCAN-D4 against ωB97M-V": {"on_each_member's_sign": {"agree": 3, "disagree": 0}, "on_each_pair's_order": {"agree": 0, "disagree": 2, "too_close_to_tell": 1}, "mean_difference": 0.15, "mean_absolute_difference_as_percent_of_the_mean_size": 9.5, "mean_absolute_difference_in_changes_between_members_as_percent_of_their_mean_size": 233.3}, "B2GP-PLYP-D3(BJ) against ωB97M-V": {"on_each_member's_sign": {"agree": 3, "disagree": 0}, "on_each_pair's_order": {"agree": 2, "disagree": 0, "too_close_to_tell": 1}, "mean_difference": 0.117, "mean_absolute_difference_as_percent_of_the_mean_size": 7.1, "mean_absolute_difference_in_changes_between_members_as_percent_of_their_mean_size": 26.7}, "CCSD(T) against ωB97M-V": {"on_each_member's_sign": {"agree": 3, "disagree": 0}, "on_each_pair's_order": {"agree": 2, "disagree": 0, "too_close_to_tell": 1}, "mean_difference": 0.0333, "mean_absolute_difference_as_percent_of_the_mean_size": 2.8, "mean_absolute_difference_in_changes_between_members_as_percent_of_their_mean_size": 80.0}}}, {"quantity": "the threshold at 0 K of dissociative ionisation, in eV", "methods_and_checks": ["A threshold is the least energy that an electron has to bring for the parts at rest, with no barrier or resonance calculated, and a negative one means that the step gives out energy. Single points in PySCF, in a triple-zeta basis with diffuse functions (quadruple zeta for CCSD(T)), on ωB97X-D3(BJ) structures, with a shared spin–orbit shift and, unless the value is vertical, zero-point energy. A member may never have been made. Each ion has the lowest form that any start reached. Other isomers weren't searched for, and may lie lower. The check that follows covers only the members that are marked as within it. On 16 measured thresholds of dissociative ionisation (of halomethanes, three hydrides and three carbonyls), ωB97M-V is off by a mean of 0.25 eV (2.1%), which passes the limit of 3% that was set beforehand, as do its trends."], "members": [{"member": "e⁻ + HfCl(NMe2) → Hf(NMe2)⁺ + Cl + 2 e⁻", "note": "In the reference determinant of CCSD(T), Hf(NMe2)⁺ is a mixture of spins (⟨S²⟩ is 0.42, against 0.00 for a pure singlet), which makes CCSD(T) less sure.", "ωB97M-V": 11.13, "PBE0-D3(BJ)": 11.07, "r²SCAN-D4": 11.22, "B2GP-PLYP-D3(BJ)": 11.1, "CCSD(T)": 11.2}, {"member": "e⁻ + HfCl2(NMe2) → HfCl(NMe2)⁺ + Cl + 2 e⁻", "ωB97M-V": 11.81, "PBE0-D3(BJ)": 11.7, "r²SCAN-D4": 11.83, "B2GP-PLYP-D3(BJ)": 11.7, "CCSD(T)": 11.79}, {"member": "e⁻ + HfCl3(NMe2) → HfCl2(NMe2)⁺ + Cl + 2 e⁻", "ωB97M-V": 12.12, "PBE0-D3(BJ)": 12.03, "r²SCAN-D4": 12.12, "B2GP-PLYP-D3(BJ)": 12.09, "CCSD(T)": 12.08}], "agreement": {"margin": 0.05, "all methods": {"on_each_member's_sign": {"agree": 3, "disagree": 0}, "on_each_pair's_order": {"agree": 3, "disagree": 0}}, "PBE0-D3(BJ) against ωB97M-V": {"on_each_member's_sign": {"agree": 3, "disagree": 0}, "on_each_pair's_order": {"agree": 3, "disagree": 0}, "mean_difference": -0.0867, "mean_absolute_difference_as_percent_of_the_mean_size": 0.7, "mean_absolute_difference_in_changes_between_members_as_percent_of_their_mean_size": 5.1}, "r²SCAN-D4 against ωB97M-V": {"on_each_member's_sign": {"agree": 3, "disagree": 0}, "on_each_pair's_order": {"agree": 3, "disagree": 0}, "mean_difference": 0.0367, "mean_absolute_difference_as_percent_of_the_mean_size": 0.3, "mean_absolute_difference_in_changes_between_members_as_percent_of_their_mean_size": 9.1}, "B2GP-PLYP-D3(BJ) against ωB97M-V": {"on_each_member's_sign": {"agree": 3, "disagree": 0}, "on_each_pair's_order": {"agree": 3, "disagree": 0}, "mean_difference": -0.0567, "mean_absolute_difference_as_percent_of_the_mean_size": 0.5, "mean_absolute_difference_in_changes_between_members_as_percent_of_their_mean_size": 8.1}, "CCSD(T) against ωB97M-V": {"on_each_member's_sign": {"agree": 3, "disagree": 0}, "on_each_pair's_order": {"agree": 3, "disagree": 0}, "mean_difference": 0.00333, "mean_absolute_difference_as_percent_of_the_mean_size": 0.4, "mean_absolute_difference_in_changes_between_members_as_percent_of_their_mean_size": 11.1}}}, {"quantity": "the threshold at 0 K of dissociative attachment, with the electron on what remains, in eV", "methods_and_checks": ["A threshold is the least energy that an electron has to bring for the parts at rest, with no barrier or resonance calculated, and a negative one means that the step gives out energy. Single points in PySCF, in a triple-zeta basis with diffuse functions (quadruple zeta for CCSD(T)), on ωB97X-D3(BJ) structures, with a shared spin–orbit shift and, unless the value is vertical, zero-point energy. A member may never have been made. Each ion has the lowest form that any start reached. Other isomers weren't searched for, and may lie lower. Thresholds of attachment aren't checked against measurements."], "members": [{"member": "e⁻ + HfCl2(NMe2) → HfCl(NMe2)⁻ + Cl", "ωB97M-V": 4.61, "PBE0-D3(BJ)": 4.7, "r²SCAN-D4": 4.89, "B2GP-PLYP-D3(BJ)": 4.65, "CCSD(T)": 4.53}, {"member": "e⁻ + HfCl3(NMe2) → HfCl2(NMe2)⁻ + Cl", "ωB97M-V": 4.47, "PBE0-D3(BJ)": 4.52, "r²SCAN-D4": 4.65, "B2GP-PLYP-D3(BJ)": 4.49, "CCSD(T)": 4.3}], "agreement": {"margin": 0.05, "all methods": {"on_each_member's_sign": {"agree": 2, "disagree": 0}, "on_each_pair's_order": {"agree": 1, "disagree": 0}}, "PBE0-D3(BJ) against ωB97M-V": {"on_each_member's_sign": {"agree": 2, "disagree": 0}, "on_each_pair's_order": {"agree": 1, "disagree": 0}, "mean_difference": 0.07, "mean_absolute_difference_as_percent_of_the_mean_size": 1.5, "mean_absolute_difference_in_changes_between_members_as_percent_of_their_mean_size": 28.6}, "r²SCAN-D4 against ωB97M-V": {"on_each_member's_sign": {"agree": 2, "disagree": 0}, "on_each_pair's_order": {"agree": 1, "disagree": 0}, "mean_difference": 0.23, "mean_absolute_difference_as_percent_of_the_mean_size": 5.1, "mean_absolute_difference_in_changes_between_members_as_percent_of_their_mean_size": 71.4}, "B2GP-PLYP-D3(BJ) against ωB97M-V": {"on_each_member's_sign": {"agree": 2, "disagree": 0}, "on_each_pair's_order": {"agree": 1, "disagree": 0}, "mean_difference": 0.03, "mean_absolute_difference_as_percent_of_the_mean_size": 0.7, "mean_absolute_difference_in_changes_between_members_as_percent_of_their_mean_size": 14.3}, "CCSD(T) against ωB97M-V": {"on_each_member's_sign": {"agree": 2, "disagree": 0}, "on_each_pair's_order": {"agree": 1, "disagree": 0}, "mean_difference": -0.125, "mean_absolute_difference_as_percent_of_the_mean_size": 2.8, "mean_absolute_difference_in_changes_between_members_as_percent_of_their_mean_size": 64.3}}}]}